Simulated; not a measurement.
{"formula": "MnAu7", "space_group": "I4/mmm", "property": "magnetic ground state among collinear orders", "method": {"name": "r²SCAN", "program": "dft", "known_error": "On metals of V to Ni other than oxides and halides in our tests, it told rightly whether a magnet has a net moment or is an antiferromagnet in 82 of 96, made strong magnets' net moments 14% too large on average, and gave moments to 13 of 22 that have no magnetic order. Its competing phases and elements may have used any of our builds. Put on one zero, their energies agreed within 0.13 meV per atom in nine of ten, but about one magnetic run in fifty ended in another state."}, "notes": ["The moments are spins alone, and a site's is that within a sphere whose radius is about 0.4 of its atom's shortest bond.", "A label such as Au1 counts that element's sites, in the structure's order.", "The values with spin–orbit coupling rest on a further run, with no atom moved and the spins started along c. All the others leave it out.", "The polarisation is averaged over about 0.1 eV.", "Moments that are too large can reverse the polarisation's sign, as they do in iron.", "In our tests r²SCAN made most magnetic metals' net moments too large, a few by over half. A weak moment can be several times too large, and even a large one may not be real."], "caution": "Some of these results are doubtful; see the notes after them.", "structure": {"cell": {"a": 4.104, "c": 16.403}, "sites": [["Mn", "2a", 0, 0, 0], ["Au", "2b", 0, 0, 0.5], ["Au", "4e", 0, 0, 0.2519], ["Au", "8g", 0, 0.5, 0.1215]], "relaxed_in": "r²SCAN", "starting_structure": "a calculated one from the Alexandria database"}, "values": {"magnetic_order": "ferromagnetic", "kind_of_order_is_decided_in_this_method": false, "net_moment_μB_per_formula_unit": 4.51, "magnetisation_T": 0.38, "site_moments_μB": {"Mn": 4.35, "Au1": 0.05}, "spin_polarisation_at_fermi_level_percent": 1, "with_spin_orbit": {"sizes_of_spin_moments_μB": {"Mn": 4.33}, "net_spin_moment_μB_per_formula_unit": 4.45}, "without_it_on_the_same_k_points": {"sizes_of_spin_moments_μB": {"Mn": 4.34}, "net_spin_moment_μB_per_formula_unit": 4.47}, "list_of_orders": [{"order": "spins opposed in half of the Mn–Mn pairs at 4.10 Å, all at 5.80 Å and half at 8.72 Å", "energy_meV_per_magnetic_atom": -5.6}, {"order": "parallel spins", "energy_meV_per_magnetic_atom": 0}, {"order": "spins opposed in half of the Mn–Mn pairs at 4.10 Å, half at 5.80 Å and half at 8.72 Å", "energy_meV_per_magnetic_atom": 9.7}, {"order": "spins opposed in none of the Mn–Mn pairs at 4.10 Å, none at 5.80 Å and all at 8.72 Å", "energy_meV_per_magnetic_atom": 22}, {"order": "spins opposed in all of the Mn–Mn pairs at 4.10 Å, none at 5.80 Å and half at 8.72 Å", "energy_meV_per_magnetic_atom": 34}]}, "ground_state": {"method": "r²SCAN", "program": "dft", "energy_above_hull_meV_per_atom": 7}, "notes_on_the_results": {"notes": ["By their coarse meshes of k-points, the list's energies can be several meV off.", "The magnetic order is undecided, since the lowest states are too close to rank with confidence. One of them has opposed spins and no net moment, and the values are for another.", "This is the lowest state found from five collinear starts. The list's distances and energies, per Mn, are from rougher runs with fewer k-points, on the structure relaxed from parallel spins. With the two compared states relaxed and with the full k-points, the best other state lies 3.2 meV per Mn higher."]}}